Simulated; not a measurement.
{"formula": "Ca4MgRh", "space_group": "C2/c", "property": "plasma frequency and Fermi velocity", "method": {"name": "r²SCAN", "program": "The DFT code and BoltzTraP2 26.3.1", "known_error": "In our tests on 28 metals, its plasma frequencies missed the measured ones by 13% in the median and were mostly too high, most of all in the magnets Fe and FeSn, at 1.7 and 2.6 times the measured."}, "notes": ["BoltzTraP2 interpolated the bands from 3807 irreducible k-points. The sums over the Fermi surface are at 300 K, without spin–orbit coupling. The plasma frequency is Drude's, unscreened. All electrons are taken to have one mean free path λ, which isn't calculated. Correlations that make electrons heavier are left out."], "structure": {"cell": {"a": 9.296, "b": 13.614, "c": 6.317, "beta": 109.39}, "sites": [["Ca", "8f", 0.1049, 0.1632, 0.0543], ["Ca", "8f", 0.2255, 0.4211, 0.3679], ["Mg", "4e", 0, 0.6252, 0.25], ["Rh", "4e", 0, 0.0006, 0.25]], "relaxed_in": "r²SCAN", "starting_structure": "a calculated one from the Alexandria database"}, "values": {"plasma_frequency_eV": 3.04, "rms_fermi_velocity_1e5_m_per_s": 4.13, "resistivity_times_mean_free_path_1e-16_ohm_m2": 23.7, "lowest_plasma_frequency_eV": 2.92, "highest_plasma_frequency_eV": 3.21, "resistivity_times_mean_free_path_along_best_axis_1e-16_ohm_m2": 20.6, "resistivity_times_mean_free_path_along_worst_axis_1e-16_ohm_m2": 25.9}, "ground_state": {"method": "r²SCAN", "program": "dft", "energy_above_hull_meV_per_atom": 29, "magnetic_order": "none"}, "notes_on_the_results": {"notes": ["The plasma frequency is 3.21 eV at 17° from c, 2.99 along b and 2.92 at 17° from the normal to the bc plane, with a root mean square of 3.04. On their own k-mesh, these sums have 0.65 states per eV and atom at the Fermi level.", "The resistivity times λ is 20.6 × 10⁻¹⁶ Ω m² at 13° from c, 25.1 along b and 25.9 at 13° from the normal to the bc plane, with a harmonic mean of 23.7."]}, "run_times": {"this_property": ["r²SCAN single point with band energies, 11 runs (12 atoms, 135 k-points): from 17 s (bands at 63 k-points) to 61 s (bands at 1,269 k-points) on 16 vCPUs (AMD EPYC), summing to 6.7 min.", "BoltzTraP2, band interpolation and Boltzmann transport, 4 runs (12 atoms, 9 bands): from 3 s (63 irreducible k-points) to 7 s (1,256 irreducible k-points) on 4 vCPUs (AMD EPYC), summing to 17 s.", "BoltzTraP2, band interpolation and Boltzmann transport (12 atoms, 9 bands, 3,807 irreducible k-points): 35 s on 32 vCPUs (Intel Xeon).", "Together these used 2.1 vCPU-hours."]}}